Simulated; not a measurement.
{"formula": "YCo4Sn4Ge2", "space_group": "I-42m", "property": "magnetic moments under pressure", "method": {"name": "r²SCAN, from cells of slightly less and more volume with the shape and atoms relaxed, at 0 K", "program": "dft", "known_error": "In our tests of r²SCAN on three strongly magnetic metals, the net moment's fall with pressure was within 12% of the measured one in two of them, but three times too small in YFe₂, and in 29 crystals whose d ln m/d ln V was 1 or more, another meta-GGA found no magnetic order in half, and typically differed by a factor of two in the rest."}, "notes": ["The values leave out spin–orbit coupling.", "The remaining notes are on the crystal's structure and ground state.", "r²SCAN puts the magnetic metals Cr, Fe and Co too low in energy beside many of their compounds, so one that has been made can seem unstable, most of all where that element is among its competing phases. r²SCAN puts grey tin, the reference for Sn, about 0.1 eV per atom too far below white tin, the metal (against the real difference in Mehl et al., arXiv:2010.07168). So a metal's formation energy can be about 0.1 eV too high for each Sn atom, as our fit to measured intermetallics also finds, with a wide scatter. That changes its energy above the hull only where elemental Sn is a competing phase."], "caution": "The crystal's structure or ground state is in some doubt; see the notes after the results.", "values": {"log_moment_slope_with_log_volume": 3.24, "hydrostatic_bulk_modulus_GPa": 120}, "structure": {"cell": {"a": 6.352, "c": 9.475}, "sites": [["Y", "2a", 0, 0, 0], ["Co", "8i", 0.1805, 0.1805, 0.4307], ["Sn", "8i", 0.1771, 0.1771, 0.7055], ["Ge", "4c", 0, 0.5, 0]], "relaxed_in": "r²SCAN", "starting_structure": "a calculated one from the Open Quantum Materials Database"}, "ground_state": {"method": "r²SCAN", "program": "dft", "energy_above_hull_meV_per_atom": 90, "magnetic_order": "ferromagnetic"}, "notes_on_the_results": {"notes": ["With 2% less and more volume (steps of 0.02 in ln V), and the shape and atoms relaxed, in the same magnetic order, the pressure changes by +2.52 and −2.29 GPa, which is a bulk modulus of 120 GPa. Each 1% of volume changes a by 0.36% and c by 0.29%.", "The integral of the spin density's size, which is 0.19 μB per atom, changes by −6.22% when squeezed and by +6.73% when stretched, so d ln m/d ln V is 3.24. The net moment changes by −0.066 and +0.069 μB per formula unit.", "The remaining notes are on the crystal's structure and ground state.", "DFT often gives a metal weak moments that the real one lacks, so this one's may not be real."]}, "run_times": {"this_property": ["r²SCAN relaxation in a fixed cell, 5 runs (11 atoms, 8×8×8 k-mesh, spin-polarised): from 52 s (2 steps) to 2.1 min (3 steps) on 16 vCPUs (Intel Xeon), summing to 6.5 min."]}}